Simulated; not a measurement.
{"formula": "Ge7Si9", "space_group": "Pm", "property": "point defect", "of": {"defect": "As on Ge's site", "site": ["Ge", "1b", 0.3837, 0.5, 0.9964]}, "method": {"name": "r²SCAN supercell at one k-point, searched from several starting structures in PBEsol, corrected for its size, and set against HSE06's band edges", "program": "VASP 6.6.1, with our DFT code for the band edges and the permittivity, and pydefect 0.10.1 for the correction"}, "notes": ["Only the nearest neighbours are listed, so longer bonds may be left out."], "caution": "Some of these results are doubtful; see the notes after them.", "structure": {"cell": {"a": 11.069, "b": 3.915, "c": 15.656, "beta": 90}, "sites": [["Ge", "1a", 0, 0, 0], ["Ge", "1a", 0.0033, 0, 0.4967], ["Ge", "1a", 0.0076, 0, 0.2487], ["Ge", "1a", 0.1261, 0, 0.6267], ["Ge", "1a", 0.1308, 0, 0.8733], ["Ge", "1a", 0.4998, 0, 0.4986], ["Ge", "1a", 0.6266, 0, 0.6267], ["Ge", "1a", 0.6306, 0, 0.3724], ["Ge", "1b", 0.253, 0.5, 0.1226], ["Ge", "1b", 0.2568, 0.5, 0.6262], ["Ge", "1b", 0.3813, 0.5, 0.2502], ["Ge", "1b", 0.3837, 0.5, 0.9964], ["Ge", "1b", 0.7574, 0.5, 0.625], ["Ge", "1b", 0.8768, 0.5, 0.2483], ["Si", "1a", 0.1286, 0, 0.1228], ["Si", "1a", 0.1329, 0, 0.3737], ["Si", "1a", 0.5038, 0, 0.7532], ["Si", "1a", 0.5066, 0, 0.2467], ["Si", "1a", 0.5094, 0, 0.9981], ["Si", "1a", 0.6292, 0, 0.123], ["Si", "1a", 0.6314, 0, 0.8745], ["Si", "1a", 1.0005, 0, 0.7511], ["Si", "1b", 0.2536, 0.5, 0.3751], ["Si", "1b", 0.2565, 0.5, 0.8725], ["Si", "1b", 0.3753, 0.5, 0.4983], ["Si", "1b", 0.3824, 0.5, 0.7516], ["Si", "1b", 0.751, 0.5, 0.1225], ["Si", "1b", 0.7534, 0.5, 0.874], ["Si", "1b", 0.7551, 0.5, 0.3749], ["Si", "1b", 0.8739, 0.5, 0.9989], ["Si", "1b", 0.8781, 0.5, 0.4972], ["Si", "1b", 0.8799, 0.5, 0.7521]], "relaxed_in": "r²SCAN", "starting_structure": "a calculated one from the Open Quantum Materials Database"}, "values": {"host_band_gap_eV": 0.99, "stable_charges": [1, 0], "further_charges_may_be_stable": true, "transition_levels": [{"charges": "+1/0", "above_valence_band_eV": 0.96, "below_conduction_band_eV": 0.03, "kind": "shallow donor"}], "formation_energy_with_fermi_level_at_valence_band_top_eV": {"+1": 0.04, "0": 1.0}, "formation_energy_with_fermi_level_in_mid_gap_eV": 0.53, "growth_for_these_energies": {"favours_the_defect": "most", "chemical_potentials_from_elements_at_0_K_eV": {"As": -0.25, "Ge": 0.0}, "in_equilibrium_with": ["the phases into which the crystal would decompose, in its place", "elemental Ge", "elemental Si", "solid SiAs (structure by analogy)"]}}, "ground_state": {"method": "r²SCAN", "program": "our DFT code", "energy_above_hull_meV_per_atom": 9, "magnetic_order": "none"}, "notes_on_the_results": {"notes": ["Charges from +1 to −1 were calculated, in a supercell of 96 atoms whose images lie 11.1 Å apart. There, at one mean-value k-point, away from Γ, VASP relaxed ten defect structures with PBEsol, and then, with r²SCAN, the best at each charge that the defect held. A relaxation stops, often at its first step in the second functional, once it is predicted to gain under 4 meV more in the first or 8 meV in the second, and that gain is counted. One that runs out of steps may have up to 50 meV left. The size correction (after Kumagai and Oba) uses a static permittivity of 13.1. Of three sites it is on the one that is lowest at a charge of +1, by 0.01 and 0.02 eV in PBEsol. Its other charges were started only there, and on another site its levels may differ. Of the 14 sites that Ge has, only three were calculated.", "Aligned by the mean electrostatic potential, HSE06's valence-band top lies 0.20 eV below r²SCAN's, and its conduction-band bottom 0.13 eV above r²SCAN's, whose gap is 0.66 eV with the supercell's settings. Unless it is said below, a deep level stays put while those edges move, so its depth changes by that edge's shift.", "The level (+1/0) is shallow: no deeper state of its electron was found by a search that began in PBEsol, and a hydrogen-like model with a calculated band mass of 0.32 free-electron masses binds it by roughly 0.025 eV.", "At a charge of +1, it has 3 Si at 2.43 Å and 1 Ge at 2.50 Å, where Ge had 3 Si at 2.40 Å and 1 Ge at 2.45 Å.", "These energies put the crystal 9 meV per atom above its competing phases of other formulas, which is within the functional's error, so it is taken as level with them, which narrows the chemical potentials' range or fixes them.", "At a charge of −1 the extra electrons spread widely from each of the search's usual starting structures that settled in PBEsol, whose conduction band lies too low. So three distorted starting structures were relaxed again at a k-point where that band lies 0.35 eV higher. None gave a settled structure with those electrons localised in the gap. A DX centre isn't ruled out.", "The remaining notes are on the crystal's structure and ground state.", "At its size, the gap in r²SCAN is typically 20 to 40% too narrow, by our tests, and can be under half the real one."], "on_the_method": {"known_error": "Twenty donors' levels were 0.15 eV from measured ones on average, but the seven deeper than 0.1 eV were 0.4 off and the worst 1.4; formation energies were 0.5 eV off for Schottky and Frenkel pairs, nearly all in halides, and a like calculation of neutral oxygen vacancies was 0.8 eV off."}}, "run_times": {"this_property": ["Our DFT code, r²SCAN single point (32 atoms, 12 k-points): 28 s on 4 vCPUs (Intel Xeon).", "Our DFT code, HSE06 single point with band energies (32 atoms, 18 k-points, bands at 5 k-points): 6.2 min on 32 vCPUs (Intel Xeon).", "Our DFT code, r²SCAN single point with band energies (32 atoms, 36 k-points, bands at 4 k-points): 14 s on 16 vCPUs (Intel Xeon).", "Our DFT code, r²SCAN DFPT Γ-point phonons, permittivity and Born charges with their ground state (32 atoms, 36 k-points, 144-point k-mesh for the field's response in a reduced basis): 2.4 h on 16 vCPUs (Intel Xeon).", "Our DFT code, r²SCAN DFPT permittivity and Born charges with their ground state (32 atoms, 162 k-points, 384-point k-mesh for the density and further k-points of its own for the field's response): 10 min on 32 vCPUs (Intel Xeon).", "pydefect, finite-size charge corrections, 9 runs: 2 s each on 4 vCPUs (AMD EPYC), summing to 18 s.", "Its runs, timed or not, include those on the perfect crystal, and any on an element, but not those behind its hull of competing phases."]}}